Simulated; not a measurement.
{"formula": "RaEu2NiO5", "space_group": "Immm", "property": "magnetic ground state among collinear orders", "method": {"name": "r²SCAN+U (U = 2.4 eV on Ni)", "program": "dft", "known_error": "On oxides and halides with a U in our tests, it told rightly whether a magnet has a net moment or is an antiferromagnet in 158 of 184, missed measured ordered moments by 0.3 μB on average, and gave an order to 10 of 11 that really have none."}, "notes": ["The moments are spins alone, and a site's is that within a sphere whose radius is about 0.4 of its atom's shortest bond.", "The values with spin–orbit coupling rest on a further run, with no atom moved and the spins started along c. All the others leave it out.", "Nearly all the compounds of Ra from which the hull is built are copies of like elements' compounds, so a missing competing phase is likelier than usual.", "r²SCAN puts Eu's filled 4f levels too high, which narrows the gap of a compound of divalent Eu or closes it, and its volume can be 5% too small. It also binds trivalent Eu too weakly, by about 0.6 eV for each Eu atom beyond its usual error, in our test against measurement.", "Beside the open 4f shell of trivalent Ce, Eu or Yb, the gap in r²SCAN+U usually opens at the 4f levels, and was 4 to 8 times too narrow in our tests on five oxides."], "caution": "Some of these results are doubtful; see the notes after them.", "values": {"magnetic_order": "antiferromagnetic", "kind_of_order_is_decided_in_this_method": true, "net_moment_μB_per_formula_unit": 0.0, "site_moments_μB": {"Eu": [5.98, -5.98], "Ni": [1.59, -1.59]}, "with_spin_orbit": {"sizes_of_spin_moments_μB": {"Eu": 5.95, "Ni": 1.59}}, "without_it_on_the_same_k_points": {"sizes_of_spin_moments_μB": {"Eu": 5.98, "Ni": 1.59}}, "list_of_orders": [{"order": "spins opposed in none of the Ni–Ni pairs at 3.82 Å, all at 5.93 Å, none of the Eu–Eu pairs at 4.76 Å and half of the Eu–Ni pairs at 4.50 Å", "energy_meV_per_magnetic_atom": -52}, {"order": "the ground state's order (spins opposed in all of the Ni–Ni pairs at 3.82 Å, none at 5.93 Å, all of the Eu–Eu pairs at 4.76 Å and none of the Eu–Ni pairs at 4.50 Å)", "energy_meV_per_magnetic_atom": -47}, {"order": "spins opposed in all of the Ni–Ni pairs at 3.82 Å, all at 5.93 Å, none of the Eu–Eu pairs at 4.76 Å and half of the Eu–Ni pairs at 4.50 Å", "energy_meV_per_magnetic_atom": -35}, {"order": "parallel spins", "energy_meV_per_magnetic_atom": 0}, {"order": "Eu opposed to Ni (spins opposed in none of the Ni–Ni pairs at 3.82 Å, none at 5.93 Å, none of the Eu–Eu pairs at 4.76 Å and all of the Eu–Ni pairs at 4.50 Å)", "energy_meV_per_magnetic_atom": 13.6}]}, "structure": {"cell": {"a": 3.839, "b": 5.908, "c": 11.525}, "sites": [["Ra", "2a", 0, 0, 0], ["Eu", "4j", 0.5, 0, 0.2972], ["Ni", "2c", 0.5, 0.5, 0], ["O", "2d", 0.5, 0, 0.5], ["O", "8l", 0, 0.2373, 0.3532]], "relaxed_in": "r²SCAN+U (U = 2.4 eV on Ni)", "starting_structure": "a guess, made by putting other elements into another crystal's structure, with its cell estimated from like compounds, by learned potentials and a fit to DFT's volumes"}, "ground_state": {"method": "r²SCAN+U", "program": "dft", "energy_above_hull_meV_per_atom": 0}, "notes_on_the_results": {"notes": ["By their coarse meshes of k-points, the list's energies can be several meV off.", "One compound that might be among its lowest competing phases, Ra₃Eu₄O₉ (structure by analogy, space group R3, with 16 atoms in its primitive cell), went uncalculated, so the energy above the hull may be too low.", "Its Eu has a moment of about 6 μB, which marks it as trivalent, or nearly so. The real trivalent ion has no moment in its ground state, since its orbital moment, which is left out here, cancels its spin. r²SCAN+U also puts its one empty majority-spin 4f level at or just above the Fermi level, which closes any real gap or makes it far too narrow.", "Ni spins are opposed in all of the Ni–Ni pairs at 3.84 Å. Eu spins are opposed in half of the Eu–Eu pairs at 3.69 Å and in all at 3.84 Å. The spins form (101) layers 1.1 to 1.5 Å apart, three up and three down. The pairs of Ni spins that O bridges at over 140° are Ni–O–Ni at 3.84 Å (180°), all opposed.", "This is the lowest state found from 11 collinear starts. The list's distances and energies, per Eu or Ni atom, are from rougher runs with fewer k-points, on the structure relaxed from parallel spins. With the two compared states relaxed and with the full k-points, this state lies 66 meV per Eu or Ni atom below parallel spins. The order that is lowest in the list ends 7.1 meV per Eu or Ni atom above this one. The list leaves out further states, from −33 up.", "The electrons with a U may settle in several states, and this is the lowest that a search found in this cell."]}}